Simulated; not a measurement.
{"formula": "Zn2GeO4", "space_group": "R-3", "property": "relaxed structure and ground state", "method": {"name": "LAK", "program": "VASP 6.6.1", "in_general": "The crystal is relaxed with density functional theory in VASP, a plane-wave PAW code, using LAK, a meta-GGA functional, with spin. DFT starts from a learned potential's guess (PET-MAD or PET-OMat) where that lies near the starting structure, and from the starting structure too where the guess goes far. A few collinear magnetic orders are tried wherever a moment survives, and the relaxation keeps the starting symmetry unless such an order lowers it. All this is at 0 K, for perfectly ordered crystals, without zero-point energy, spin–orbit coupling, a Hubbard U or long-range dispersion forces. VASP gives the energies, forces and stresses, and our own optimiser moves the atoms and the cell, with the stress corrected for the finite cutoff."}, "values": {"volume_Å3_per_atom": 13.7, "density_g_per_cm3": 4.63, "formation_energy_eV_per_atom": -1.833, "band_gap_eV": 2.64, "least_direct_gap_eV": 2.64, "magnetic_order": "none"}, "structure": {"cell": {"a": 14.383, "c": 9.633}, "sites": [["Zn", "18f", 0.022, 0.2113, 0.0837], ["Zn", "18f", 0.0241, 0.2151, 0.4164], ["Ge", "18f", 0.0198, 0.2145, 0.7496], ["O", "18f", 0.003, 0.328, 0.7488], ["O", "18f", 0.0841, 0.2085, 0.9029], ["O", "18f", 0.0873, 0.2106, 0.5975], ["O", "18f", 0.1019, 0.2143, 0.2499]], "relaxed_in": "LAK", "starting_structure": "a measured one from the Crystallography Open Database", "before_relaxation": {"space_group": "R-3", "cell": {"a": 14.27, "c": 9.581}, "sites": [["Zn", "18f", 0.021, 0.215, 0.083], ["Zn", "18f", 0.021, 0.215, 0.417], ["Ge", "18f", 0.021, 0.215, 0.75], ["O", "18f", 0.001, 0.329, 0.75], ["O", "18f", 0.091, 0.221, 0.904], ["O", "18f", 0.091, 0.222, 0.597], ["O", "18f", 0.109, 0.223, 0.25]]}}, "measured": ["Measured at an unlisted temperature: a = 14.270 Å and c = 9.581 Å (Soviet Physics Crystallography 15, 387, 1970; COD 9014631). The relaxed volume is 2.1% larger. In the measured cell, the relaxed fractional coordinates put every atom within 0.16 Å of its measured place."], "notes_on_the_results": {"notes": ["Relaxed Zn₂GeO₄: space group R-3, 42 atoms in the primitive cell, 13.70 Å³ per atom, 4.63 g/cm³", "Neighbours: Zn1 and Zn2 have 4 O at 1.96 to 2.00 Å [ZnO₄ tetrahedron, angles 102 to 117°]. Ge has 4 O (3 at 1.77 and 1 at 1.78 Å) [GeO₄ tetrahedron, angles 105 to 112°]. O1, O2, O3 and O4 have 1 Ge at 1.77 to 1.78 Å and 2 Zn at 1.96 to 2.00 Å. The shortest Zn–Zn distance is 3.20 Å and Zn–Ge 3.21 Å.", "DFT ends in this structure both from the starting structure and from a learned potential's guess.", "Formation energy: −1.833 eV per atom, from hcp Zn (space group P6_3/mmc), Ge (space group Fd-3m) and O₂ molecules.", "Magnetism: no moments survive from a start with parallel spins.", "Band gap (LAK): 2.64 eV, direct, at Γ."]}, "run_times": {"this_calculation": ["The learned potential PET-MAD, first guess at the structure, which DFT may not use (42 atoms): 16 s on 4 vCPUs (AMD EPYC).", "VASP, LAK single point, 2 runs (42 atoms, 2×2×2 k-mesh, spin-polarised, light settings): 15 to 17 min each on 4 vCPUs (AMD EPYC).", "VASP, LAK single point (42 atoms, 54 k-points): 10 min on 16 vCPUs (AMD EPYC).", "The learned potential PET-OMat, finite-difference Hessian to precondition DFT's relaxation, 2 runs (42 atoms): 15 to 17 s each on 4 vCPUs (Intel Xeon).", "VASP, LAK relaxation, 2 runs (42 atoms, 2×2×2 k-mesh): 32 min (10 steps) and 38 min (12 steps) on 16 vCPUs.", "VASP, LAK single point with band energies (42 atoms, 3×3×3 k-mesh, bands at 50 k-points): 31 min on 16 vCPUs (AMD EPYC).", "Together these used 32 vCPU-hours."]}}